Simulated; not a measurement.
{"formula": "ScHf3Mo8", "space_group": "R3m", "property": "relaxed structure and formation energy", "method": {"name": "r²SCAN", "program": "dft", "known_error": "On alloys and other crystals with few anions or none in our tests, it missed measured formation enthalpies by 0.05 eV per atom and volumes by 1.5% on average. Its competing phases and elements may have used any of our builds. Put on one zero, their energies agreed within 0.13 meV per atom in nine of ten, but about one magnetic run in fifty ended in another state."}, "notes": ["A learned potential took the relaxation's first steps, and DFT finished it. No distortion of lower symmetry was looked for, except any that an order of spins or orbitals brings, so the crystal may be unstable against one.", "The values with spin–orbit coupling rest on a further run, with no atom moved. All the others leave it out.", "The hull is built from a list of measured and predicted phases of these elements, in the same method. Most of those were relaxed by a learned potential and then loosely by DFT, which in a few left the potential's cell as it was.", "In our tests the cohesive energies of 22 transition metals missed by 0.4 eV per atom on average, and a compound carries its elements' errors in proportion.", "The states at the Fermi level are averaged over about 0.1 eV.", "A label such as Hf1 counts that element's sites, in the structure's order.", "Our list of phases has no other structure of this formula, so none was compared."], "structure": {"cell": {"a": 5.338, "c": 26.152}, "sites": [["Sc", "3a", 0, 0, 0], ["Hf", "3a", 0, 0, 0.1253], ["Hf", "3a", 0, 0, 0.5003], ["Hf", "3a", 0, 0, 0.625], ["Mo", "3a", 0, 0, 0.3127], ["Mo", "3a", 0, 0, 0.8127], ["Mo", "9b", 0.1666, 0.8334, 0.8958], ["Mo", "9b", 0.1665, 0.8335, 0.3961]], "relaxed_in": "r²SCAN", "before_relaxation": {"source": "a guess, made by putting other elements into another crystal's structure, and relaxing or resizing it with learned potentials", "space_group": "R3m", "cell": {"a": 5.339, "c": 26.16}, "sites": [["Sc", "3a", 0, 0, 0], ["Hf", "3a", 0, 0, 0.1249], ["Hf", "3a", 0, 0, 0.5001], ["Hf", "3a", 0, 0, 0.6251], ["Mo", "3a", 0, 0, 0.3125], ["Mo", "3a", 0, 0, 0.8125], ["Mo", "9b", 0.1664, 0.8336, 0.8957], ["Mo", "9b", 0.1665, 0.8335, 0.396]]}}, "values": {"formation_energy_eV_per_atom": -0.122, "energy_above_hull_meV_per_atom": 3, "cohesive_energy_eV_per_atom": 5.8, "band_gap_eV": 0.0, "states_at_fermi_level_per_eV_per_atom": 0.54, "unenhanced_sommerfeld_coefficient_mJ_per_K2_per_mol_of_atoms": 1.28, "density_g_per_cm3": 10.41, "volume_Å3_per_atom": 17.93, "magnetic_order": "none", "formation_energy_with_spin_orbit_eV_per_atom": -0.122, "band_gap_with_spin_orbit_eV": 0.0, "states_at_fermi_level_with_spin_orbit_per_eV_per_atom": 0.55, "dimensions_of_bonding": 3, "is_polar": true, "nearest_neighbours_Å": {"Mo–Mo": 2.67, "Hf–Mo": 3.12, "Sc–Mo": 3.13}, "neighbours": {"Sc": "12 Mo at 3.13 Å and 4 Hf (3 at 3.27 and 1 at 3.28 Å)", "Hf1": "12 Mo (3 at 3.12 and 9 at 3.13 Å), 3 Hf at 3.27 Å and 1 Sc at 3.28 Å", "Hf2": "12 Mo at 3.13 Å and 4 Hf (1 at 3.26 and 3 at 3.27 Å)", "Hf3": "12 Mo (9 at 3.13 and 3 at 3.14 Å), 1 Hf at 3.26 Å and 3 Sc at 3.27 Å", "Mo1": "6 Mo at 2.67 Å, 3 Sc at 3.13 Å and 3 Hf at 3.13 Å [icosahedron]", "Mo2": "6 Mo at 2.67 Å and 6 Hf at 3.13 Å [icosahedron]", "Mo3": "6 Mo at 2.67 Å, 5 Hf (1 at 3.12 and 4 at 3.13 Å) and 1 Sc at 3.13 Å [icosahedron]", "Mo4": "6 Mo at 2.67 Å, 4 Hf (3 at 3.13 and 1 at 3.14 Å) and 2 Sc at 3.13 Å [icosahedron]"}, "lowest_mixture_of_other_formulas": [{"formula": "HfMo2", "space_group": "Fd-3m", "share_of_atoms": 0.75, "formation_energy_eV_per_atom": -0.166, "structure_is_from": "the Materials Project"}, {"formula": "Mo", "share_of_atoms": 0.167}, {"formula": "Sc", "share_of_atoms": 0.083}], "energy_above_that_mixture_meV_per_atom": 3}, "notes_on_the_results": {"notes": ["The formation energy is relative to hcp Sc (ferromagnetic in r²SCAN, unlike the real metal; the moments lower that metal by about 40 meV per Sc atom), hcp Hf and bcc Mo.", "The relaxed crystal is itself among the listed phases, one built by analogy with a form of ScHf₃Mn₈.", "No lower state came from starting with parallel spins."]}, "run_times": {"relaxation_and_ground_state": ["The learned potential PET-MAD, first guess at the structure, which DFT may not use (12 atoms): 10 s on 4 vCPUs (AMD EPYC).", "r²SCAN single point, 5 runs (12 atoms): from 17 s (49 k-points, spin-polarised) to 41 s (500 k-points) on 4 vCPUs (AMD EPYC), summing to 2.6 min.", "r²SCAN relaxation, 2 runs (12 atoms, 4 steps): 13 s (196 k-points) and 17 s (500 k-points) on 16 vCPUs (AMD EPYC).", "r²SCAN single point with band energies (12 atoms, 242 k-points, bands at 98 k-points): 14 s on 16 vCPUs (AMD EPYC).", "r²SCAN single point with density of states (12 atoms, 108 k-points, 864-point k-mesh for the density of states): 15 s on 16 vCPUs (AMD EPYC).", "r²SCAN+SOC single point with density of states (12 atoms, 108 k-points, 864-point k-mesh for the density of states): 51 s on 16 vCPUs (AMD EPYC).", "Together these used 40 vCPU-minutes."]}}